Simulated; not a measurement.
{"formula": "BaCa2Al", "space_group": "P4mm", "property": "Bader charges", "method": {"name": "r²SCAN, with Bader's analysis of the density", "program": "our DFT code", "known_error": "In our tests on over 100 crystals, our DFT code's and VASP's mean charges of an element differed by 0.01 e in the median, and by about 0.3 e at most, in perchlorates, where our DFT code's match a calculation with all the electrons."}, "notes": ["Sites are numbered by element in the order of the structure's list, and are given only where an element's atoms differ by 0.05 e or more.", "A Bader charge is not an oxidation state: in a salt it's usually smaller, and in an alloy it also counts how the atoms share the space.", "Our own script averages the atoms' charges, and gives any maximum of the density on a bond between two like atoms of a non-metal or metalloid to those atoms.", "Electrons between the atoms, as in an electride, count as an atom's unless the density has a maximum there."], "caution": "The crystal's structure or ground state is in some doubt; see the notes after the results.", "structure": {"cell": {"a": 4.003, "c": 9.754}, "sites": [["Ba", "1a", 0, 0, 0], ["Ca", "1a", 0, 0, 0.3824], ["Ca", "1b", 0.5, 0.5, 0.6569], ["Al", "1b", 0.5, 0.5, 0.2281]], "relaxed_in": "r²SCAN", "starting_structure": "a calculated one from the Alexandria database"}, "values": {"mean_charges_e": {"Ba": 0.87, "Ca": 0.49, "Al": -1.85}, "charges_of_unlike_sites_e": {"Ca1": 0.89, "Ca2": 0.09}, "mean_basin_volumes_Å3": {"Ba": 36.7, "Ca": 35.2, "Al": 49.2}}, "ground_state": {"method": "r²SCAN", "program": "our DFT code", "energy_above_hull_meV_per_atom": 75, "magnetic_order": "ferromagnetic", "kind_of_order_is_decided_in_this_method": false}, "notes_on_the_results": {"notes": ["The remaining notes are on the crystal's structure and ground state.", "The magnetic order is undecided, since a rougher run with opposed spins, which are slight within the atomic spheres, ended near or below parallel spins and wasn't followed up. DFT often gives a metal weak moments that the real one lacks, so this one's may not be real."]}, "run_times": {"this_property": ["Our DFT code, r²SCAN single point with Bader charges, 2 runs (4 atoms, 1,352 k-points, spin-polarised): 1.8 to 3.4 min each on 4 vCPUs (AMD EPYC)."]}}